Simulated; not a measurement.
{"formula": "GaAs", "space_group": "F-43m", "property": "the electronic and static permittivities, Born charges and optical vibrations at Γ", "method": {"name": "the dielectric response, starting from the crystal as relaxed in r²SCAN+D3", "program": "our DFT code", "run_in": "r²SCAN+D3", "as_run": ["Our DFT code calculated the response to a field and the vibrations at Γ by perturbation theory in r²SCAN+D3, for the relaxed crystal. The k-mesh may be coarse for the vibrations. It wasn't refined further, since a small error in their forces would change the static permittivity by under 4%."], "by_quantity": ["birefringence: r²SCAN+D3, of the electrons alone, at long wavelengths; in size", "refractive index: r²SCAN+D3, of the electrons alone, at long wavelengths"], "in_general": "Perturbation theory gives the electronic permittivity and, except in most magnets, the Born charges. Where it can't take the ground state's functional, another stands in. Harmonic vibrations give the ions' part. Against measurements, r²SCAN's electronic permittivity was typically 5% off (HSE06's 2%), at worst 31% high or 66% low, and the top frequency 3%. Across 120 crystals, r²SCAN's static permittivity was typically 4% off below 20, and 21% above. Our DFT code gives the electrons' response and force constants. A repeat uses VASP. Our own scripts take slopes where runs give only forces or Berry phases, impose symmetry and sum rules, find the modes, and apply Gonze and Lee's formulas.", "caveats": ["In our tests r²SCAN's ε∞ was 7% above measurement in GaAs, but 29% in Cu₂O, whose band edge has d states."]}, "caution": "Some of these results are doubtful; see the notes after them.", "structure": {"cell": {"a": 5.639}, "sites": [["Ga", "4a", 0, 0, 0], ["As", "4c", 0.25, 0.25, 0.25]], "relaxed_in": "r²SCAN+D3", "starting_structure": "a measured one from the Crystallography Open Database"}, "values": {"electronic_permittivity": 11.4, "static_permittivity": 13.3, "refractive_index": 3.376, "birefringence": 0, "lowest_optical_vibration_at_Γ_in_cm⁻¹": 270, "highest_vibration_at_Γ_without_the_longitudinal_shift_in_cm⁻¹": 270, "highest_vibration_at_Γ_with_the_longitudinal_shift_in_cm⁻¹": 291}, "notes_on_the_results": {"notes": ["Our DFT code calculated the response to a field and the vibrations at Γ by perturbation theory in r²SCAN+D3, for the relaxed crystal. The k-mesh may be coarse for the vibrations. It wasn't refined further, since a small error in their forces would change the static permittivity by under 4%.", "Electronic permittivity ε∞, with the ions held: 11.40. Well below the gap and above the vibrations, the mean gives a refractive index of 3.376. In r²SCAN+D3, whose gaps are usually too narrow, the least direct gap is only 1.08 eV, so the index and the figures that follow from it may be too large. In our tests r²SCAN's ε∞ was 7% above measurement in GaAs, but 29% in Cu₂O, whose band edge has d states.", "Born charges in e, as means over directions: Ga +2.12, As −2.12.", "Static permittivity, with the ions free and the cell held: 13.3. The ions' part comes from the vibration at 270 cm⁻¹, whose kinetic energy is 52% Ga and 48% As.", "Optical vibrations at Γ, without the longitudinal shift, in cm⁻¹: 270* (×3). Those marked * are infrared-active. With the field that a long polar wave brings, the highest frequency in any direction is 291 cm⁻¹."], "on_the_method": {"caveats": ["In r²SCAN+D3, whose gaps are usually too narrow, the least direct gap is only 1.08 eV, so the index and the figures that follow from it may be too large."]}}, "run_times": {"this_calculation": ["Our DFT code, r²SCAN+D3 DFPT Γ-point phonons, permittivity and Born charges with their ground state (2 atoms, 8×8×8 k-mesh, 10×10×10 non-uniform k-mesh for the field's response in a reduced basis): 48 s on 4 vCPUs (Intel Xeon)."]}}